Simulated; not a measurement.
{"formula": "UI3Cl", "space_group": "C2/m", "property": "orbital make-up of the electronic states", "method": {"name": "r²SCAN+rVV10, with Löwdin's projections of the states", "program": "our DFT code", "known_error": "In our tests on 61 crystals, our DFT code and VASP agreed within 0.05 eV on a centre and 1 point on a share nine times in ten, but another choice of orbitals often changes a share by 10 to 60% of itself, and typically moves a centre by 0.1 eV, or by 0.3 for an early metal's d and 0.7 for a metal's p."}, "notes": ["Our DFT code projects the states on free atoms' orbitals, made orthogonal by Löwdin's method, and our own script averages over energy, so counts and shares are approximate.", "A shell's centre is the mean energy of the middle 80% of its filled states, over all its element's atoms, and its marks are the means around their 10% and 90% points. Its count includes its share of the bonds, so a formally empty shell has one too.", "Energies are from the valence-band top, and states are counted down to −12 eV, or −17 for U 6d, I 5p and Cl 3p. A shell may have gaps between its marks, so its centre is a mean and needn't be a level. Weight in a distant band can pull a mark far out, and the centre too.", "In reality the 5f states of U are much changed by spin–orbit coupling and by correlation, which are left out, so their figures are only a rough guide.", "The shares of the highest filled and the lowest empty state are means over any states that are degenerate with them. Those within 0.3 eV can differ, since a flatter band nearby can outweigh that state.", "The rest of the states lies in shells that aren't named, such as most elements' outer s, or in no orbital, as between the atoms. Most metals' empty p shells aren't projected on, so their neighbours' counts and shares take in part of that weight.", "The d shell of U is wide enough to take in part of the neighbours' states, so its weight in the filled states can be too high.", "These states are calculated without spin–orbit coupling, which would split I 5p.", "The remaining notes are on the crystal's structure and ground state.", "A partly filled 5f shell has several states in r²SCAN, and a calculation can end in one that is up to 0.1 eV per atom above the lowest, with another gap and another ranking of the magnetic orders.", "The ground state's moments on uranium are the spins alone, without the orbital moments that spin–orbit coupling brings. The real moments on uranium, and their order, may be quite different, or they may vanish.", "r²SCAN puts the filled 5f levels of uranium too high and the empty ones too low, so the real gap may be much wider than r²SCAN's, as it was by 1.5 to 2 eV in our tests of three dioxides.", "With spin–orbit coupling a gap in r²SCAN+rVV10 is usually too narrow, so it needn't be nearer the real one than the gap without.", "r²SCAN+rVV10 can choose the wrong magnetic order, or give one to a crystal that really has none."], "caution": "The crystal's structure or ground state is in some doubt; see the notes after the results.", "values": {"filled_shells": {"U 6d": {"electrons_per_atom": 2.3, "centre_eV": null, "lower_mark_eV": null, "upper_mark_eV": -1.4}, "U 5f": {"electrons_per_atom": 2.9, "centre_eV": -0.64, "lower_mark_eV": -2.3, "upper_mark_eV": -0.1}, "I 5p": {"electrons_per_atom": 5.1, "centre_eV": -1.93, "lower_mark_eV": -3.5, "upper_mark_eV": -0.8}, "Cl 3p": {"electrons_per_atom": 5.2, "centre_eV": -3.02, "lower_mark_eV": -3.8, "upper_mark_eV": -1.7}}, "shares_within_0.3_eV_of_the_valence_band_top_percent": {"U 5f": 85, "I 5p": 12, "U 6d": 1, "Cl 3p": 1, "the rest": 1}, "shares_within_0.3_eV_of_the_conduction_band_bottom_percent": {"U 5f": 87, "I 5p": 6, "Cl 3p": 4, "U 6d": 2, "the rest": 1}, "shares_of_the_highest_filled_state_percent": {"U 5f": 75, "I 5p": 23, "U 6d": 1}, "shares_of_the_lowest_empty_state_percent": {"U 5f": 88, "Cl 3p": 4, "I 5p": 3, "U 6d": 2, "the rest": 3}, "other_spins_edge_below_the_valence_band_top_eV": 0.28, "other_spins_edge_above_the_conduction_band_bottom_eV": 1.04, "top_and_bottom_have_opposite_spins": false}, "structure": {"cell": {"a": 11.968, "b": 9.473, "c": 6.91, "beta": 101.8}, "sites": [["U", "4i", 0.1987, 0, 0.4331], ["I", "4i", 0.0751, 0, 0.7779], ["I", "8j", 0.1313, 0.3027, 0.2805], ["Cl", "4i", 0.3358, 0, 0.2067]], "relaxed_in": "r²SCAN+rVV10", "starting_structure": "a calculated one, made by putting other elements into a structure from the Materials Project or the Crystallography Open Database and relaxing it with the learned potential PET-OMat"}, "ground_state": {"method": "r²SCAN+rVV10", "program": "our DFT code", "energy_above_hull_meV_per_atom": 10, "magnetic_order": "ferromagnetic", "kind_of_order_is_decided_in_this_method": false}, "notes_on_the_results": {"notes": ["Part of U 6d lies far down, among the s bands, which pull its lower mark down to −12.5 eV, and can pull its centre too, which comes out at −3.99 eV, so neither is given as a value.", "The remaining notes are on the crystal's structure and ground state.", "The magnetic order is undecided, since the lowest states are too close to rank with confidence.", "The magnetic order is in doubt, since the runs that ranked the orders may have filled the orbitals differently."]}, "run_times": {"this_property": ["Our DFT code, r²SCAN+rVV10 single point with density of states (10 atoms, 80 k-points, 8×8×8 k-mesh for the density of states, spin-polarised): 6.8 min on 16 vCPUs (Intel Xeon)."]}}